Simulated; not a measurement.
{"formula": "La2Zr2O7", "space_group": "Fd-3m", "property": "surface energy and band edges", "of": {"face": "(2 1 1)", "termination": "half a plane of LaZr, with 2 O at 0.19 Å beneath it as cut"}, "method": {"name": "r²SCAN on a slab, with HSE06 for the band edges that are marked so", "program": "dft", "known_error": "In our tests on ten faces, ionisation energies were on average 0.4 eV off in HSE06 and 0.8 in r²SCAN, and up to 1.1 and 1.7 too low (MgO), and seven faces' affinities 0.3 and 0.4 eV off on average, and up to 0.9 and 1.2; the surface energy is untested."}, "notes": ["The band edges are the crystal's own, and leave out the face's states in the gap.", "The cut leaves half of one plane on each side, and a face that ends in a whole plane can have very different values.", "The cut breaks 14.0 La–O (2.34 to 2.64 Å) and 8.4 Zr–O (2.11 Å) bonds per nm², for the two new faces together.", "The slab is bare and stoichiometric. A learned potential (PET-OMat) chose its cut and starting positions, from which r²SCAN relaxed it, with its middle held. A reconstruction may have been missed.", "The remaining notes are on the crystal's structure and ground state.", "The gap in r²SCAN is typically 20 to 30% too narrow, by our tests."], "caution": "Some of these results are doubtful; see the notes after them.", "structure": {"origin_choice": 2, "cell": {"a": 10.814}, "sites": [["La", "16c", 0, 0, 0], ["Zr", "16d", 0.5, 0.5, 0.5], ["O", "8a", 0.125, 0.125, 0.125], ["O", "48f", 0.4184, 0.125, 0.125]], "relaxed_in": "r²SCAN", "starting_structure": "a measured one from the Crystallography Open Database", "slab": {"atoms": 176, "thickness_A": 17.7, "surface_cell": {"a": 7.65, "b": 18.73, "gamma": 90.0}}}, "values": {"surface_energy_J_per_m2": 1.64, "ionisation_energy_eV": 5.67, "electron_affinity_eV": 1.11, "ionisation_energy_hse06_eV": 6.39, "electron_affinity_hse06_eV": 0.79, "gap_at_face_eV": 2.39, "filled_surface_states_above_valence_top_eV": 0.78, "empty_surface_states_below_conduction_bottom_eV": 1.39, "tensile_surface_stress_averaged_over_directions_N_per_m": 0.3, "outer_atoms_move_out_from_slab_middle_A": {"Zr": -0.17, "La": -0.1}}, "ground_state": {"method": "r²SCAN", "program": "dft", "energy_above_hull_meV_per_atom": 0, "magnetic_order": "none"}, "notes_on_the_results": {"notes": ["Relaxing forms new Zr–O bonds of 2.07 Å in place of severed ones.", "It moves O atoms by up to 2.0 Å, so the values are of a face that has rearranged, and may no longer end as it was cut.", "The surface stress isn't converged with thickness: a thinner slab gives 0.6 N/m.", "Another cut of this face, which the learned potential puts about as low or lower, wasn't calculated to the end or failed a check.", "The remaining notes are on the crystal's structure and ground state.", "Learned potentials relaxed some other structures of this formula and put them higher, and DFT didn't calculate them, so one may still be lower."]}, "run_times": {"this_property": ["The learned potential PET-OMat, first guess at the structure, which DFT may not use (22 atoms): 8 s on 4 vCPUs (AMD EPYC).", "The learned potential PET-OMat, screening and relaxations of candidate slabs, 7 runs: from 75 s (at most 128 atoms, 1 face) to 5.2 min (at most 200 atoms, 1 face) on 16 vCPUs, summing to 18 min.", "r²SCAN single point, 23 runs: from 14 s (22 atoms, 66 k-points) to 77 min (176 atoms, 6 k-points, cell with vacuum) on 16 vCPUs, summing to 4.3 h.", "r²SCAN single point, 6 runs (22 atoms): from 7 s (36 k-points) to 28 s (90 k-points) on 4 vCPUs (AMD EPYC), summing to 94 s.", "r²SCAN single point, 8 runs (cell with vacuum): from 29 min (132 atoms, 40 k-points) to 2.8 h (176 atoms, 32 k-points) on 32 vCPUs (AMD EPYC), summing to 7.7 h.", "r²SCAN relaxation in a fixed cell, 2 runs (3 k-points, cell with vacuum): 12 min (110 atoms, 6 steps) and 52 min (176 atoms, 9 steps) on 16 vCPUs (AMD EPYC).", "r²SCAN single point with band energies (176 atoms, 6 k-points, bands at 10 k-points, cell with vacuum): 36 min on 16 vCPUs (AMD EPYC).", "r²SCAN single point with band energies, 2 runs (22 atoms, bands at 1 k-point): 3 s (16 k-points) and 6 s (3×3×3 k-mesh) on 4 vCPUs (AMD EPYC).", "HSE06 single point (22 atoms, 16 k-points): 33 s on 16 vCPUs (Intel Xeon).", "HSE06 single point (110 atoms, 2 k-points, cell with vacuum): 96 min on 32 vCPUs (Intel Xeon).", "Together these used 400 vCPU-hours.", "These runs were for 11 cuts of its faces together."]}}